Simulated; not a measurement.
{"formula": "NaTlFeCl5", "space_group": "C2/c", "property": "magnetic ground state among collinear orders", "method": {"name": "r²SCAN+U+rVV10 (U = 2.5 eV on Fe)", "program": "dft", "known_error": "On oxides and halides with a U in our tests, it told rightly whether a magnet has a net moment or is an antiferromagnet in 158 of 184, missed measured ordered moments by 0.3 μB on average, and gave an order to 10 of 11 that really have none. Its competing phases and elements may have used any of our builds. Put on one zero, their energies agreed within 0.13 meV per atom in nine of ten, but about one magnetic run in fifty ended in another state."}, "notes": ["The moments are spins alone, and a site's is that within a sphere whose radius is about 0.4 of its atom's shortest bond.", "A label such as Cl2 counts that element's sites, in the structure's order.", "The values with spin–orbit coupling rest on a further run, with no atom moved and the spins started along c. All the others leave it out.", "In our tests on five chlorides and bromides, the gap in r²SCAN with a U was up to 1.5 eV too narrow."], "caution": "Some of these results are doubtful; see the notes after them.", "structure": {"cell": {"a": 9.02, "b": 12.102, "c": 9.146, "beta": 113.69}, "sites": [["Na", "4a", 0, 0, 0], ["Tl", "4e", 0, 0.3278, 0.25], ["Fe", "4e", 0, 0.6764, 0.25], ["Cl", "4e", 0, 0.0939, 0.25], ["Cl", "8f", 0.121, 0.2178, 0.6327], ["Cl", "8f", 0.1716, 0.4269, 0.9433]], "relaxed_in": "r²SCAN+U+rVV10 (U = 2.5 eV on Fe)", "starting_structure": "a calculated one from the Alexandria database"}, "values": {"magnetic_order": "antiferromagnetic", "kind_of_order_is_decided_in_this_method": true, "net_moment_μB_per_formula_unit": 0.0, "site_moments_μB": {"Fe": [3.9, -3.9], "Cl2": [0.13, -0.13], "Cl3": [0.15, -0.15]}, "with_spin_orbit": {"sizes_of_spin_moments_μB": {"Fe": 3.9}}, "without_it_on_the_same_k_points": {"sizes_of_spin_moments_μB": {"Fe": 3.9}}, "list_of_orders": [{"order": "the ground state's order (spins opposed in none of the Fe–Fe pairs at 5.28 Å and half at 6.26 Å)", "energy_meV_per_magnetic_atom": -1.2}, {"order": "spins opposed in all of the Fe–Fe pairs at 5.28 Å and half at 6.26 Å", "energy_meV_per_magnetic_atom": -1.2}, {"order": "spins opposed in half of the Fe–Fe pairs at 5.28 Å and all at 6.26 Å", "energy_meV_per_magnetic_atom": -1.1}, {"order": "spins opposed in half of the Fe–Fe pairs at 5.28 Å and none at 6.26 Å", "energy_meV_per_magnetic_atom": -1.0}, {"order": "parallel spins", "energy_meV_per_magnetic_atom": 0}]}, "ground_state": {"method": "r²SCAN+U+rVV10", "program": "dft", "energy_above_hull_meV_per_atom": 52}, "notes_on_the_results": {"notes": ["By their coarse meshes of k-points, the list's energies can be several meV off.", "Spins are parallel out to 5.28 Å, and opposed in half of the Fe–Fe pairs at 6.26 Å and in half at 7.55 Å. The spins form (1 1 −1) layers 0.9 to 5.5 Å apart, two up and two down.", "This is the lowest state found from ten collinear starts. The list's distances and energies, per Fe, are from rougher runs with fewer k-points, on the structure relaxed from parallel spins. With the full k-points, and relaxed only where that promised a gain, this state lies 1.2 meV per Fe below parallel spins. Relaxing this order promised next to no gain, so its structure is the one to which the parallel start relaxed. The list leaves out further states, from −0.5 up."]}}